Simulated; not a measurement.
{"formula": "Pr2Ni5B4", "space_group": "C2/m", "property": "electric field gradients and quadrupole couplings", "method": {"name": "r²SCAN", "program": "our DFT code", "known_error": "In our tests on 74 crystals, 83 quadrupole couplings of various elements lay typically 10% from the measured ones, and within 25% four times in five, though small ones can be far off."}, "notes": ["The gradients are for atoms at rest. Vzz is the tensor's principal value of largest size. A coupling is the size of eQVzz/h, for the isotope's tabulated quadrupole moment Q (Stone, IAEA, INDC(NDS)-0833, 2021). A site's number counts its element's sites in the structure's order.", "In our tests on five metals of lanthanides with 4f in the core, each relaxed in both codes, our DFT code's and VASP's gradients at atoms other than the lanthanide and Pt differed by up to a quarter, and small ones and their asymmetries by more.", "Any hyperfine field from the 4f moments of Pr is left out.", "The remaining notes are on the crystal's structure and ground state.", "Pr is calculated as trivalent, with its 4f electrons held in the core, so their moment and levels are left out. Its PAW file is pslibrary's, regenerated with an added f projector that was set by agreement with VASP."], "caution": "Some of these results are doubtful; see the notes after them.", "values": {"sites": {"Pr": {"Vzz_1e21_V_per_m2": null}, "Ni1": {"Vzz_1e21_V_per_m2": -4.16, "asymmetry": 0.73, "isotope": "61Ni", "quadrupole_coupling_size_MHz": 16.3, "highest_NQR_line_MHz": 8.84}, "Ni2": {"Vzz_1e21_V_per_m2": -2.11, "asymmetry": 0.18, "isotope": "61Ni", "quadrupole_coupling_size_MHz": 8.25, "highest_NQR_line_MHz": 4.14}, "B1": {"Vzz_1e21_V_per_m2": -0.99, "asymmetry": 0.4, "Vzz_axis": "along a (towards a neighbouring B)", "isotope": "11B", "quadrupole_coupling_size_MHz": 0.976, "highest_NQR_line_MHz": 0.501}, "B2": {"Vzz_1e21_V_per_m2": -0.89, "asymmetry": 0.21, "Vzz_axis": "at 15° to its shortest bond (to B)", "isotope": "11B", "quadrupole_coupling_size_MHz": 0.878, "highest_NQR_line_MHz": 0.442}}}, "structure": {"cell": {"a": 9.751, "b": 5.1, "c": 6.774, "beta": 125.49}, "sites": [["Pr", "4i", 0.2743, 0, 0.8518], ["Ni", "2a", 0, 0, 0], ["Ni", "8j", 0.0763, 0.253, 0.3734], ["B", "4i", 0.2207, 0, 0.3403], ["B", "4i", 0.4017, 0, 0.3619]], "relaxed_in": "r²SCAN", "starting_structure": "a calculated one from the Materials Project"}, "ground_state": {"method": "r²SCAN", "program": "our DFT code", "energy_above_hull_meV_per_atom": 0, "magnetic_order_without_4f_moments": "none"}, "notes_on_the_results": {"notes": ["In 10²¹ V/m², Vzz comes out as −6.01 (asymmetry 0.64) at Pr. That isn't given as a value, since the 4f electrons are frozen as a round shell, which leaves out their own gradient.", "By Löwdin's projections, B1's p orbital along the axis of Vzz holds 1.02 electrons, and the two across it 0.91 each on average; B2's p orbital along the axis of Vzz holds 0.95 electrons, and the two across it 0.92 each on average. These counts move charge from anions to cations, so they compare only between sites with like neighbours, and to about 0.03 electron. In our tests an imbalance of under 0.2 electron followed the gradient poorly.", "The gradient at Ni1 and Ni2 is less sure than the known error says. In our repeats of gradients over 0.3 × 10²¹ V/m² that passed our other checks, our DFT code's and VASP's sizes differed by over a quarter at 17 of 48 sites of Ni and 12 of 44 of Ir, against 4% of all others.", "At Ni1 and Ni2, a coarser mesh of k-points may change the gradient by up to a quarter, or by 0.04 × 10²¹ V/m² where it is small."]}, "run_times": {"this_property": ["Our DFT code, r²SCAN single point with electric field gradients, 2 runs (11 atoms): 16 s (672 k-points) and 27 s (1,470 k-points) on 16 vCPUs (AMD EPYC).", "Our DFT code, r²SCAN single point (11 atoms, 672 k-points): 19 s on 16 vCPUs (AMD EPYC).", "Together these used 17 vCPU-minutes."]}}